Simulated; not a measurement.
{"material": "amorphous SiO₂/largely crystalline HfO₂ with an oxide layer of 75% Ba and 25% Y", "family": "dipole layers between amorphous silica and largely crystalline hafnia", "design": {"dopant": "Ba", "codopant": "Y", "share": 25}, "added_cations_1e14_per_cm2": {"Ba": 5.44, "Y": 1.81}, "method": "Learned potentials made this structure. NEP89 quenched the two films, and PET-MAD relaxed them, and then, with every mass set to 25 u, melted the middle of the stack at 5000 K, held it at 3200 K for 4.5 ps, cooled it to 1400 K in 9 ps and then to 100 K, and relaxed it. r²SCAN at 500 eV (PAW, Γ point, dipole correction) then relaxed it for up to 12 steps, towards 0.12 eV/Å. Atoms tagged 0 stayed where the potentials put them, and those tagged 2 moved as one body. The undoped stacks' and crystalline oxides' values were calculated beforehand in the DFT code, with the same PAW files. A threshold shift is the vacuum step of a blank, which is the same stack with a layer of HfO₂, less this stack's.", "check_against_measurements": "This method missed its check: for six elements, differences between mean shifts were 0.32 V off, where 0.25 was allowed and predicting no change gives 0.44. That supports a large change's direction, and not its size. The other quantities are unchecked. No measured shift was compared for Ba. Measured with Y alone, in other stacks: −0.14 V for 0.1 nm of its oxide, and −0.22 V for 0.7 nm (Zheng et al., IEEE Transactions on Electron Devices, 2022).", "limits": "There is no silicon channel, gate metal or fixed charge, and the layer was put at the interface by hand. The potentials have no explicit long-range electrostatics. PET-MAD's energies favour large dipoles more than r²SCAN's do, so it probably exaggerates differences between layers. The slab's free faces can set its gap. The melt's height is fixed by an assumed volume for each oxide, which the added thickness mostly repeats.", "note": "This is one small glass. Its step scatters from glass to glass by 0.6 to 1.2 V, depending on the layer, so only the mean of many is a prediction. A state's shares are as the DFT code divides it among the atoms, and another division would give other shares.", "zero_of_the_shifts": "The blank only adds HfO₂ to HfO₂, which should shift nothing, yet its vacuum step lies 0.26 ± 0.05 V from that of the stack with no layer, for an unknown cause. So the zero of these shifts is unsure by about that much, and those from the blank were mostly more negative than the measured ones.", "threshold_shift_of_all_cells_V": {"mean": -1.22, "standard_error": 0.086, "cells": 128, "mean_from_the_stack_with_no_layer": -0.955}, "r2SCAN": {"vacuum_step_hafnia_less_silica_eV": -0.277, "slab_gap_eV": 4.0, "highest_filled_state_shares": {"Si": 0.0, "O": 0.94, "Hf": 0.02, "Ba": 0.03, "Y": 0.01}, "lowest_empty_state_shares": {"Si": 0.16, "O": 0.68, "Hf": 0.02, "Ba": 0.08, "Y": 0.06}, "threshold_shift_V": -1.267, "largest_force_left_eV_per_angstrom": 0.243, "dopants": {"Ba": {"effective_coordination_number": 4.8, "oxygen_bond_angstrom": 2.638, "share_of_its_oxygens_on_Si": 0.45, "share_of_its_oxygens_on_Hf": 0.5}, "Y": {"effective_coordination_number": 4.61, "oxygen_bond_angstrom": 2.212, "share_of_its_oxygens_on_Si": 0.5, "share_of_its_oxygens_on_Hf": 0.4}}, "Si_O_Si_bridges": 44, "oxygens_on_one_Si": 8, "O_O_bonds": 0}, "structure_from_the_learned_potentials": {"cell_angstrom": [10.5, 10.5, 29.0], "elements": "Si O Si Si Si O O O O Si O O Si O O O O O Si O O Si O O Si Si O Si O Si O O O O Si O O Si O Si O O O Si Si O Si Si Si O Si O O O Si O O O O O O O O Si O O O O O Si O O Hf O Hf O O O O O O Hf O O O Hf Hf O Hf O O Hf Hf Hf O O Hf O Hf O O Hf Hf Hf O Hf O O O Hf O O Hf Hf Hf O O O O O O Hf O O Hf O O O O O O O O O O Hf O O Hf Hf O O O O O O O Ba Ba Ba Y O O Ba O Ba O O O Y Ba", "tags": "00001001110001000001110011011001110110111000011011000011100110111100100022121212221221212222211121112112212222112212212112211122222111111211111111111111111111111", "positions_angstrom": [[8.664, 9.329, 6.066], [10.185, 8.838, 6.005], [7.684, 6.596, 5.919], [7.259, 2.282, 8.345], [7.48, 8.441, 11.544], [2.057, 10.131, 5.987], [5.978, 1.662, 7.551], [2.37, 5.708, 10.794], [4.14, 6.521, 12.457], [2.752, 2.321, 8.957], [9.453, 3.037, 5.072], [3.985, 9.291, 7.462], [4.941, 5.082, 6.092], [9.987, 10.136, 9.574], [10.035, 4.465, 7.322], [1.264, 8.725, 8.051], [8.048, 9.364, 7.586], [1.68, 3.224, 8.118], [7.469, 8.053, 8.386], [3.661, 10.492, 12.017], [3.731, 7.481, 9.697], [2.26, 0.363, 11.315], [6.226, 5.941, 5.576], [8.746, 0.332, 5.456], [5.191, 4.36, 9.026], [3.892, 6.397, 10.913], [8.416, 2.32, 7.23], [8.878, 0.474, 10.453], [4.078, 3.207, 9.226], [5.539, 1.998, 6.006], [4.389, 0.881, 5.735], [10.483, 5.959, 12.048], [0.42, 7.628, 10.19], [7.81, 1.262, 9.497], [3.386, 0.126, 6.777], [2.335, 1.807, 10.47], [0.257, 5.008, 9.67], [2.026, 5.938, 5.94], [8.306, 9.882, 11.532], [5.165, 10.208, 11.344], [6.704, 3.678, 9.039], [6.88, 1.986, 5.083], [7.811, 8.13, 5.318], [4.512, 8.522, 8.764], [0.859, 4.606, 8.235], [9.53, 1.69, 11.326], [10.463, 1.644, 12.712], [1.22, 8.806, 6.429], [0.794, 6.148, 10.694], [5.047, 5.303, 10.344], [9.922, 4.499, 5.693], [8.8, 5.603, 5.297], [1.813, 5.718, 7.541], [5.887, 7.891, 8.245], [0.097, 6.013, 13.706], [1.082, 0.441, 12.422], [5.915, 8.821, 11.817], [4.932, 5.23, 7.696], [3.539, 5.602, 5.474], [1.964, 9.704, 10.264], [6.023, 0.918, 11.93], [0.9, 5.006, 5.176], [4.881, 9.842, 9.759], [0.71, 9.06, 9.51], [7.786, 7.921, 9.979], [7.823, 7.333, 12.647], [4.967, 3.49, 5.782], [1.839, 7.519, 5.687], [10.286, 7.454, 14.397], [8.409, 1.913, 5.659], [7.998, 6.759, 7.534], [3.024, 1.074, 8.02], [6.298, 5.237, 22.402], [7.409, 3.487, 22.111], [4.965, 0.122, 19.743], [10.13, 10.484, 21.914], [6.259, 3.498, 18.206], [7.74, 1.738, 23.925], [8.725, 8.754, 19.741], [4.931, 1.734, 23.877], [10.13, 3.48, 21.91], [3.633, 10.484, 23.5], [2.046, 8.771, 16.443], [2.161, 10.483, 22.108], [7.411, 10.489, 22.112], [1.937, 8.718, 18.373], [1.046, 1.734, 22.391], [3.339, 7.314, 18.775], [1.048, 8.734, 22.393], [2.489, 8.735, 23.923], [2.488, 1.737, 23.917], [8.885, 3.484, 23.498], [1.047, 5.233, 22.392], [10.016, 3.478, 19.702], [0.829, 6.901, 18.243], [8.856, 3.495, 17.847], [6.298, 8.738, 22.4], [5.718, 8.764, 20.265], [9.928, 6.973, 19.716], [6.231, 5.257, 20.229], [4.882, 10.487, 21.917], [4.973, 6.879, 19.791], [2.186, 5.384, 18.536], [8.885, 10.486, 23.5], [7.742, 5.235, 23.928], [2.053, 1.555, 18.367], [10.183, 1.735, 23.87], [4.932, 5.236, 23.876], [2.16, 6.984, 22.11], [6.295, 1.737, 22.401], [6.224, 10.495, 18.222], [9.304, 5.112, 14.142], [3.634, 6.983, 23.502], [3.631, 3.484, 23.5], [9.866, 0.01, 19.734], [10.128, 6.983, 21.91], [4.931, 8.734, 23.873], [6.212, 7.052, 18.251], [2.488, 5.234, 23.922], [0.717, 10.447, 18.226], [3.754, 5.021, 19.729], [8.887, 6.984, 23.501], [7.741, 8.74, 23.927], [0.832, 1.686, 20.226], [5.074, 3.492, 19.839], [7.074, 5.417, 16.198], [4.88, 6.984, 21.917], [10.183, 5.232, 23.867], [4.88, 3.484, 21.918], [2.16, 3.486, 22.105], [10.183, 8.729, 23.869], [8.807, 1.773, 19.758], [0.774, 8.706, 20.23], [2.951, 5.092, 16.755], [6.097, 1.739, 20.33], [7.528, 8.757, 17.989], [0.841, 5.275, 20.288], [7.41, 6.988, 22.117], [7.58, 1.731, 17.925], [7.534, 5.295, 18.158], [3.197, 10.204, 18.973], [8.865, 5.199, 19.807], [6.348, 3.367, 13.517], [3.86, 2.122, 19.073], [9.432, 1.276, 13.905], [2.029, 1.748, 16.467], [8.741, 6.957, 17.922], [0.344, 3.534, 15.793], [5.181, 3.67, 15.916], [7.743, 4.742, 11.939], [8.12, 6.901, 14.966], [7.074, 1.747, 16.001], [7.795, 8.727, 16.034], [3.049, 3.802, 12.637], [0.779, 2.964, 13.0], [10.379, 9.868, 15.667], [8.741, 0.041, 17.857], [1.544, 5.422, 14.104], [1.128, 3.529, 18.39], [7.175, 1.49, 13.799], [3.193, 7.087, 15.129]]}, "structure_after_r2SCAN": {"cell_angstrom": [10.5, 10.5, 29.0], "elements": "Si O Si Si Si O O O O Si O O Si O O O O O Si O O Si O O Si Si O Si O Si O O O O Si O O Si O Si O O O Si Si O Si Si Si O Si O O O Si O O O O O O O O Si O O O O O Si O O Hf O Hf O O O O O O Hf O O O Hf Hf O Hf O O Hf Hf Hf O O Hf O Hf O O Hf Hf Hf O Hf O O O Hf O O Hf Hf Hf O O O O O O Hf O O Hf O O O O O O O O O O Hf O O Hf Hf O O O O O O O Ba Ba Ba Y O O Ba O Ba O O O Y Ba", "tags": "00001001110001000001110011011001110110111000011011000011100110111100100022121212221221212222211121112112212222112212212112211122222111111211111111111111111111111", "positions_angstrom": [[8.664, 9.329, 6.066], [10.185, 8.838, 6.005], [7.684, 6.596, 5.919], [7.259, 2.282, 8.345], [7.531, 8.563, 11.499], [2.057, 10.131, 5.987], [5.978, 1.662, 7.551], [2.456, 5.608, 10.697], [4.186, 6.554, 12.372], [2.798, 2.35, 8.937], [9.453, 3.037, 5.072], [3.985, 9.291, 7.462], [4.941, 5.082, 6.092], [9.887, 10.005, 9.415], [10.035, 4.465, 7.322], [1.264, 8.725, 8.051], [8.048, 9.364, 7.586], [1.68, 3.224, 8.118], [7.469, 8.053, 8.386], [3.631, 10.359, 12.023], [3.722, 7.474, 9.674], [2.301, 0.446, 11.331], [6.226, 5.941, 5.576], [8.746, 0.332, 5.456], [5.246, 4.36, 9.012], [3.939, 6.334, 10.844], [8.416, 2.32, 7.23], [8.914, 0.465, 10.299], [4.143, 3.203, 9.138], [5.539, 1.998, 6.006], [4.389, 0.881, 5.735], [10.702, 6.13, 12.051], [0.484, 7.568, 10.086], [7.756, 1.226, 9.462], [3.386, 0.126, 6.777], [2.457, 1.831, 10.452], [0.256, 4.994, 9.678], [2.026, 5.938, 5.94], [8.328, 10.012, 11.481], [5.152, 10.218, 11.343], [6.76, 3.702, 8.987], [6.88, 1.986, 5.083], [7.811, 8.13, 5.318], [4.512, 8.522, 8.764], [0.859, 4.606, 8.235], [9.784, 1.675, 10.92], [10.479, 1.943, 12.372], [1.22, 8.806, 6.429], [0.914, 6.125, 10.645], [5.136, 5.325, 10.294], [9.922, 4.499, 5.693], [8.8, 5.603, 5.297], [1.813, 5.718, 7.541], [5.887, 7.891, 8.245], [0.347, 6.393, 13.669], [1.242, 0.846, 12.507], [5.96, 8.859, 11.802], [4.932, 5.23, 7.696], [3.539, 5.602, 5.474], [1.773, 9.784, 10.379], [5.939, 0.968, 11.918], [0.9, 5.006, 5.176], [4.86, 9.84, 9.76], [0.68, 9.037, 9.493], [7.81, 7.977, 9.964], [8.008, 7.531, 12.595], [4.967, 3.49, 5.782], [1.839, 7.519, 5.687], [10.7, 7.944, 14.097], [8.409, 1.913, 5.659], [7.998, 6.759, 7.534], [3.024, 1.074, 8.02], [6.669, 6.101, 21.768], [7.78, 4.351, 21.478], [5.23, 0.97, 19.149], [10.502, 11.348, 21.28], [6.533, 4.365, 17.686], [8.111, 2.602, 23.292], [9.089, 9.553, 19.138], [5.302, 2.598, 23.244], [10.501, 4.344, 21.276], [4.004, 11.348, 22.867], [2.469, 9.635, 15.815], [2.532, 11.347, 21.475], [7.782, 11.353, 21.478], [2.306, 9.582, 17.726], [1.417, 2.598, 21.757], [3.661, 8.185, 18.168], [1.419, 9.598, 21.76], [2.86, 9.599, 23.29], [2.86, 2.601, 23.283], [9.257, 4.348, 22.865], [1.419, 6.097, 21.758], [10.395, 4.352, 19.126], [1.176, 7.758, 17.567], [9.084, 4.342, 17.473], [6.67, 9.602, 21.766], [6.051, 9.636, 19.648], [10.294, 7.835, 19.07], [6.539, 6.114, 19.599], [5.253, 11.351, 21.284], [5.267, 7.755, 19.19], [2.53, 6.216, 17.88], [9.256, 11.35, 22.867], [8.113, 6.099, 23.294], [2.388, 2.439, 17.63], [10.554, 2.599, 23.236], [5.303, 6.1, 23.242], [2.531, 7.848, 21.476], [6.666, 2.601, 21.767], [6.469, 11.302, 17.635], [9.496, 5.659, 14.182], [4.005, 7.847, 22.868], [4.003, 4.348, 22.867], [10.261, 0.85, 19.122], [10.5, 7.847, 21.276], [5.303, 9.598, 23.24], [6.552, 7.94, 17.71], [2.86, 6.098, 23.288], [1.045, 11.34, 17.521], [4.014, 5.919, 19.218], [9.259, 7.848, 22.868], [8.113, 9.604, 23.293], [1.229, 2.55, 19.564], [5.281, 4.38, 19.227], [7.271, 6.173, 15.79], [5.252, 7.849, 21.283], [10.555, 6.096, 23.233], [5.252, 4.348, 21.284], [2.532, 4.35, 21.471], [10.555, 9.594, 23.236], [9.196, 2.606, 19.297], [1.143, 9.589, 19.577], [3.593, 5.922, 16.316], [6.452, 2.593, 19.633], [7.802, 9.645, 17.458], [1.196, 6.116, 19.644], [7.781, 7.852, 21.483], [7.782, 2.567, 17.698], [7.787, 6.123, 17.738], [3.503, 11.097, 18.308], [9.214, 6.122, 19.265], [6.727, 3.496, 13.172], [4.16, 2.976, 18.424], [9.428, 1.58, 13.535], [2.424, 2.647, 15.7], [9.046, 7.789, 17.219], [-0.1, 3.674, 15.368], [5.624, 4.436, 15.324], [8.149, 4.947, 11.862], [8.472, 7.599, 14.826], [7.523, 2.553, 15.722], [7.947, 9.66, 15.462], [2.917, 3.79, 13.116], [0.518, 3.411, 12.544], [10.705, 10.384, 15.131], [9.022, 0.9, 17.409], [1.692, 5.698, 14.164], [1.418, 4.367, 17.692], [7.233, 1.59, 13.753], [3.417, 7.738, 14.56]]}, "run_times": ["melt and quench of 2 cells with the learned potential PET-MAD, 64 runs (161 atoms): 1,936 to 6,638 s each on 4 vCPUs (AMD EPYC, Intel Xeon).", "r²SCAN relaxation, 128 runs (161 atoms): 107 to 960 s each on 16 vCPUs (AMD EPYC, Intel Xeon).", "HSE06 single point, 4 runs (161 atoms): 423 to 945 s each on 16 vCPUs (AMD EPYC, Intel Xeon)."]}